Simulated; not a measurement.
{"series": "Binding of Cl⁻, to give Au(III) with n × chloride, at a net charge of +3 − n", "what_changes": "the number of ligands, n", "about": "These values are gathered from the members' own records, and the series may have further members that aren't given here. A pair of members is compared in the methods that have both. The methods disagree on it if two put it in opposite orders, each by more than any stated margin, and it's otherwise too close to tell if one is within that margin. Signs are counted likewise. A percentage is null where the mean size is within the margin. Agreement between methods doesn't show that they're right.", "quantities": [{"quantity": "log₁₀ K of binding, with 12 outer waters", "methods_and_checks": ["Single points in def2-TZVPD and SMD water, with any CCSD(T) in a local approximation (DLPNO) and near its basis limit, on B3LYP-D4's structures and vibrations of the lowest forms that a learned potential proposed, at 25 °C. Any CCSD(T) has ωB97M-V's outer waters. All methods share their arrangements, which scatter by about 6 kJ/mol a solute, so small differences between members may be chance. Against 553 binding constants that were measured, or follow from measured constants, ωB97M-V's values with 12 outer waters were 2.5 powers of ten off on average (50% of their mean size), with a mean error of +1.8. The other methods' average misses were: PBE0-D3(BJ) 3.3, r²SCAN-D4 2.9, CCSD(T) 2.5 (on 131). Between like-charged cases that differ only in the ion or the ligand, the 2741 changes were off by 67% of their measured mean size, and 92% of the 1754 of a power of ten or more had the right sign. Within one oxidation state, the 2708 changes were off by 67% of their measured mean size, and 92% of the 1736 of a power of ten or more had the right sign. The check of ωB97M-V, whose marks were 2 powers of ten, 50% and 85%, was missed."], "members": [{"member": "n = 1", "note": "[Au(H₂O)₄]³⁺ + Cl⁻ ⇌ [AuCl(H₂O)₃]²⁺ + H₂O.", "ωB97M-V": 8.4, "PBE0-D3(BJ)": 8.5, "r²SCAN-D4": 7.6, "CCSD(T)": 12.5}, {"member": "n = 2", "note": "[AuCl(H₂O)₃]²⁺ + Cl⁻ ⇌ [AuCl₂(H₂O)₂]⁺ + H₂O.", "ωB97M-V": 7.8, "PBE0-D3(BJ)": 6.4, "r²SCAN-D4": 5.6, "CCSD(T)": 10.1}, {"member": "n = 3", "note": "[AuCl₂(H₂O)₂]⁺ + Cl⁻ ⇌ [AuCl₃(H₂O)] + H₂O.", "ωB97M-V": 3.2, "PBE0-D3(BJ)": 4.3, "r²SCAN-D4": 2.6, "CCSD(T)": 4.8}, {"member": "n = 4", "note": "[AuCl₃(H₂O)] + Cl⁻ ⇌ [AuCl₄]⁻ + H₂O.", "ωB97M-V": 5.6, "PBE0-D3(BJ)": 4.6, "r²SCAN-D4": 3.9, "CCSD(T)": 6.9}], "agreement": {"margin": 0.5, "all methods": {"on_each_member's_sign": {"agree": 4, "disagree": 0}, "on_each_pair's_order": {"agree": 5, "disagree": 0, "too_close_to_tell": 1}}, "PBE0-D3(BJ) against ωB97M-V": {"on_each_member's_sign": {"agree": 4, "disagree": 0}, "on_each_pair's_order": {"agree": 5, "disagree": 0, "too_close_to_tell": 1}, "mean_difference": -0.3, "mean_absolute_difference_as_percent_of_the_mean_size": 14.4, "mean_absolute_difference_in_changes_between_members_as_percent_of_their_mean_size": 48.3}, "r²SCAN-D4 against ωB97M-V": {"on_each_member's_sign": {"agree": 4, "disagree": 0}, "on_each_pair's_order": {"agree": 6, "disagree": 0}, "mean_difference": -1.33, "mean_absolute_difference_as_percent_of_the_mean_size": 21.2, "mean_absolute_difference_in_changes_between_members_as_percent_of_their_mean_size": 32.0}, "CCSD(T) against ωB97M-V": {"on_each_member's_sign": {"agree": 4, "disagree": 0}, "on_each_pair's_order": {"agree": 6, "disagree": 0}, "mean_difference": 2.33, "mean_absolute_difference_as_percent_of_the_mean_size": 37.2, "mean_absolute_difference_in_changes_between_members_as_percent_of_their_mean_size": 51.1}}}, {"quantity": "log₁₀ K of binding, with no outer waters", "methods_and_checks": ["Single points in def2-TZVPD and SMD water, with any CCSD(T) in a local approximation (DLPNO) and near its basis limit, on B3LYP-D4's structures and vibrations of the lowest forms that a learned potential proposed, at 25 °C. Each species' form was chosen by ωB97M-V, allowing for outer waters, and so needn't be its lowest without them, or in another method. Against 553 binding constants that were measured, or follow from measured constants, ωB97M-V's values with no outer waters were 9.3 powers of ten off on average (185% of their mean size), with a mean error of +9.3. The other methods' average misses were: PBE0-D3(BJ) 10.0, r²SCAN-D4 10.1, LC-ωPBE-D3(BJ) 10.4, CCSD(T) 9.1 (on 188). Between like-charged cases that differ only in the ion or the ligand, the 2741 changes were off by 121% of their measured mean size, and 93% of the 1754 of a power of ten or more had the right sign. Within one oxidation state, the 2708 changes were off by 120% of their measured mean size, and 93% of the 1736 of a power of ten or more had the right sign. The check of ωB97M-V, whose marks were 2 powers of ten, 50% and 85%, was missed."], "members": [{"member": "n = 1", "note": "[Au(H₂O)₄]³⁺ + Cl⁻ ⇌ [AuCl(H₂O)₃]²⁺ + H₂O.", "ωB97M-V": 27.2, "PBE0-D3(BJ)": 28.5, "r²SCAN-D4": 28.1, "LC-ωPBE-D3(BJ)": 27.3, "CCSD(T)": 31.4}, {"member": "n = 2", "note": "[AuCl(H₂O)₃]²⁺ + Cl⁻ ⇌ [AuCl₂(H₂O)₂]⁺ + H₂O.", "ωB97M-V": 25.4, "PBE0-D3(BJ)": 26.5, "r²SCAN-D4": 26.1, "LC-ωPBE-D3(BJ)": 25.5, "CCSD(T)": 27.7}, {"member": "n = 3", "note": "[AuCl₂(H₂O)₂]⁺ + Cl⁻ ⇌ [AuCl₃(H₂O)] + H₂O.", "ωB97M-V": 19.0, "PBE0-D3(BJ)": 20.3, "r²SCAN-D4": 20.0, "LC-ωPBE-D3(BJ)": 19.3, "CCSD(T)": 20.6}, {"member": "n = 4", "note": "[AuCl₃(H₂O)] + Cl⁻ ⇌ [AuCl₄]⁻ + H₂O.", "ωB97M-V": 16.4, "PBE0-D3(BJ)": 17.4, "r²SCAN-D4": 17.0, "LC-ωPBE-D3(BJ)": 16.6, "CCSD(T)": 17.6}], "agreement": {"margin": 0.5, "all methods": {"on_each_member's_sign": {"agree": 4, "disagree": 0}, "on_each_pair's_order": {"agree": 6, "disagree": 0}}, "PBE0-D3(BJ) against ωB97M-V": {"on_each_member's_sign": {"agree": 4, "disagree": 0}, "on_each_pair's_order": {"agree": 6, "disagree": 0}, "mean_difference": 1.18, "mean_absolute_difference_as_percent_of_the_mean_size": 5.3, "mean_absolute_difference_in_changes_between_members_as_percent_of_their_mean_size": 2.8}, "r²SCAN-D4 against ωB97M-V": {"on_each_member's_sign": {"agree": 4, "disagree": 0}, "on_each_pair's_order": {"agree": 6, "disagree": 0}, "mean_difference": 0.8, "mean_absolute_difference_as_percent_of_the_mean_size": 3.6, "mean_absolute_difference_in_changes_between_members_as_percent_of_their_mean_size": 3.6}, "LC-ωPBE-D3(BJ) against ωB97M-V": {"on_each_member's_sign": {"agree": 4, "disagree": 0}, "on_each_pair's_order": {"agree": 6, "disagree": 0}, "mean_difference": 0.175, "mean_absolute_difference_as_percent_of_the_mean_size": 0.8, "mean_absolute_difference_in_changes_between_members_as_percent_of_their_mean_size": 1.8}, "CCSD(T) against ωB97M-V": {"on_each_member's_sign": {"agree": 4, "disagree": 0}, "on_each_pair's_order": {"agree": 6, "disagree": 0}, "mean_difference": 2.33, "mean_absolute_difference_as_percent_of_the_mean_size": 10.6, "mean_absolute_difference_in_changes_between_members_as_percent_of_their_mean_size": 25.0}}}, {"quantity": "the product's shortest bond from the centre to that ligand, in Å", "methods_and_checks": ["B3LYP-D4 in C-PCM water, with no outer waters. Each species' form was chosen by ωB97M-V, allowing for outer waters, and so needn't be its lowest without them, or in another method."], "members": [{"member": "n = 1", "note": "In [AuCl(H₂O)₃]²⁺.", "B3LYP-D4": 2.27}, {"member": "n = 2", "note": "In [AuCl₂(H₂O)₂]⁺.", "B3LYP-D4": 2.269}, {"member": "n = 3", "note": "In [AuCl₃(H₂O)].", "B3LYP-D4": 2.274}, {"member": "n = 4", "note": "In [AuCl₄]⁻.", "B3LYP-D4": 2.334}]}]}